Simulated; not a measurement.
{"title": "A matched pair for the selective deposition of Ru: Ru(tmm)(CO)₃, with Hthd as the inhibitor, on Ru(0001) and on SiO₂", "precursor": "Ru(tmm)(CO)₃ [tricarbonyl(trimethylenemethane)ruthenium]", "inhibitor": "Hthd [2,2,6,6-tetramethyl-3,5-heptanedione (enol)]", "co-reactant": "H₂ [hydrogen]", "series": ["Selective deposition: Ru(tmm)(CO)₃ [tricarbonyl(trimethylenemethane)ruthenium], after each inhibitor, on two surfaces. The first is bare Ru(0001), and the second is amorphous SiO₂ with 4.1 OH per nm²"], "method": "Plane-wave PAW DFT, on periodic slabs. Learned potentials quenched any glass and proposed the poses and paths, and r²SCAN+rVV10 refined the lowest, so it gives the structures, bond lengths and charges. The other functionals' energies are single points on those structures, with hybrids only where the slab has a gap. A lower pose or path may exist, and only a few sorts of first reaction were searched. On a layer those were up to three sorts at what is left of the surface, and one attack on the inhibitor.", "known_errors": "Such calculations failed our test of whether they predict a measured selectivity. A kinetic rule, which we fixed beforehand, turned their energies into a call of growth on one surface, on the other, or with no selectivity. It was right for 22 of 50 published cases (44%), where always saying “no selectivity” is right for 25. Of the 25 selective cases it got 6 and had 3 backwards, and it called 9 of the other 25 selective. Where all the functionals agreed it was right for 19 of 38. On 24 further cases it got 11, as does that same guess. This tests the slabs, the energies and that rule together, and says nothing of any one energy's accuracy. The simpler comparisons of rates that are given here weren't tested themselves, and neither they nor the methods' agreement should be read as a forecast of whether or where a film grows. Each surface is one small, ideal patch, which is taken to stay as it is. A rate is that of the most reactive site that was found, however scarce, so a face with few such sites can seem as reactive as one with many. Steps, grain boundaries, dirt, later reactions, the precursor's decomposition in the gas and the growth of nuclei are left out, so a ratio of first steps' rates isn't a film's selectivity. This method's transition states missed our check against measurements: r²SCAN+rVV10 put 18 of 19, mostly of small molecules on silicon and metals, lower against the gas than experiments do, and was off by 0.38 eV on average (76% of their mean size, or 3.7 decades in a rate at 250 °C), and rev-vdW-DF2 by 0.30 eV (59%). A second check judged r²SCAN+rVV10's mean errors by pass marks that we fixed beforehand. Its measurements are mostly of small molecules, and its desorptions mostly of weakly bound ones, near 200 K. The 55 free-energy barriers to desorption from metals were 22% off, mostly too high, which passes, but is no better than guessing one value for all (rev-vdW-DF2 was 30% off, mostly too low, and misses). Without Au and Ag r²SCAN+rVV10's error is 32%, which would miss. The 31 on bare oxides and graphite were 18% off, which passes (rev-vdW-DF2 was 29% off, and misses). The 20 prefactors of desorption were 1.5 decades off, mostly too high, which only just passes, but is no better than guessing one value for all. The 16 free-energy barriers to a first reaction on metals were 26% off, mostly too low, which misses (rev-vdW-DF2 was 26% off, mostly too low, and misses). The 14 free-energy barriers to a layer's decomposition on metals were 51% off, mostly too high, which misses, and is no better than guessing one value for all (rev-vdW-DF2 was 50% off, and misses). The worst was four times too high, in a perfect layer that left its fragments no free site, and 3 more layers gave no value. The 10 chances that a precursor reacts at a collision were 4.2 decades off, too high in 8, which misses, and is no better than guessing one value for all (rev-vdW-DF2 was 4.0 decades off, too high in 8, and misses). About half of those references are our estimates from the dose that saturates a face, whereas the calculation is for its best site. The 12 chances that H₂ or CH₄ reacts at a collision with a metal were 1.6 decades off, too high in 12, which passes (rev-vdW-DF2 was 1.0 decades off, too high in 10, and passes). The 43 full layers' densities were 27% off, which misses. On metals the outcome was right for 42 of 43 molecules that react on heating, and 18 of 27 that leave whole, which misses. Another 5 of its slowest cases hadn't ended. No rate was checked for a precursor of Mo, Ru or Hf, on a native oxide, or for any precursor on a layer. The SiO₂ slab isn't in its lowest form. The values here count from the slab as it was prepared, unless they say otherwise.", "definitions": "Energies are electronic ones, in eV, with no zero-point term. A binding energy, a top and a reaction energy count from the surface and the molecule apart, and are negative where they lie lower. A reaction's top is its highest saddle, or what stands in for one, and its products may lie higher still. Its barrier is that top above the whole molecule's bound state, as it's given. No barrier was searched between that state and the gas or a path's start, so the desorption barrier is taken as the binding's size. A reaction's values are those of the site where its path was followed, and its product may lie lower at another. A table of the fastest reaction's rates takes each method's own fastest at each temperature. But on a layer each reaction's way in from the gas was followed too, and gives the top where it's the harder step. A layer's loss counts from the intact layer, with any co-reactant apart. It's that of one of the better-held molecules, so a weaker one may go sooner, and the last ones later. A method that has no value for it is given r²SCAN+rVV10's in the fates. Those and the uptakes are a freshly dosed layer's, before any co-reactant. A star marks what is bound to the surface, and ·H a molecule or ligand that has taken up a hydrogen.", "rates": {"about": "Rates are by transition-state theory, from each named method's energies on r²SCAN+rVV10's structures, with a value for each temperature. The spread is the range of the methods' logarithms. rev-vdW-DF2 and optB88-vdW are close kin, so their agreement shows little. Gases are ideal, with their translation, rigid rotation, symmetry number and spin. Calculated vibrations are r²SCAN+rVV10's harmonic ones, of the whole molecule and of the surface's light atoms that it engages. A small imaginary one counts as real, and any under 50 cm⁻¹ is raised to that. Estimated vibrations come from a rule of ours, which turns a gas's rigid motions into soft vibrations and is fitted to calculated ones, so their prefactors are only typical ones. On 919 calculated states, most of them outside that fit, it misses the free energy's thermal part by 12% on average (about 13-fold in a rate at 280 °C), and by far more with bulky ligands, so it's shifted to match a like calculated state where there is one. For a bulky precursor that is bonded or reacting on an insulator's layer, that shift instead comes from fits of ours to how tightly its structure is held, made on about 4,000 calculated states. With each face left out in turn, they miss those states' thermal part by 5% on average (about threefold in a rate at 250 °C). They're less sure in the most crowded states, and at a top that is no saddle. On a conductor's layer the same fits are used, and are less sure, since they were made on insulators. They're corrected there by half of their mean miss on the clean face, for that precursor or else for others. Every site is taken to cover 0.2 nm², to match the calculated one, to ignore its neighbours and to trap each molecule that strikes it while it's empty. Desorption follows from that by detailed balance. “At once” marks a constant over kT/h, about 10¹³ s⁻¹, where this theory fails and no spread is given. A reaction's rate is how fast an unreacted site is converted for good, if that were its only reaction. A product can fall back until its by-product leaves, or until a further step uses it up, which is assumed to take a second. Only the time that a site spends unreacted is counted, so a rate can exceed that step's. A reaction with no barrier, whose product lies below the bound molecule, is taken straight from the gas, with no wait as that molecule, so its rate is an upper limit. A layer's group that leaves as a molecule counts as lost only once it's in the gas. An H atom that splits off an arriving molecule on a metal is assumed not to return. The rate includes the wait for a molecule, so it can't exceed the collisions, and methods that all reach that limit may still differ on the barrier. Tunnelling, other conformers and a weakly bound molecule's free gliding are left out, so the spread isn't the whole error. These are single steps on an ideal face, and not rates of growth.", "celsius": [150, 250, 350], "pressures_Pa": {"precursor": 10, "inhibitor": 100, "co-reactant": 100}}, "surfaces": {"Ru(0001)": {"is": "bare Ru(0001)", "work_function_eV": {"r²SCAN+rVV10": 5.15}}, "SiO₂": {"is": "amorphous SiO₂ with 4.1 OH per nm²", "note": "This is one patch of 1.5 nm² of one glass, whose sites differ from each other and from other patches'. It has strained small rings, and hollows about 5 Å deep.", "its_form_here": "These are the values of another form of the surface, 0.02 eV below the prepared one in r²SCAN+rVV10, to which it relaxed once a molecule was taken off.", "slab's_band_edges_from_the_vacuum_eV": {"r²SCAN+rVV10": {"highest_filled": -7.92, "lowest_empty": -1.73}, "HSE06-D3(BJ)": {"highest_filled": -8.86, "lowest_empty": -1.55}}}}, "precursor_on_the_clean_surfaces": {"Ru(0001)": {"cell": "1.01 nm², 64 atoms before the gas, 3×3 k-points and 540 eV", "doubts": ["Some of these results are doubtful; see the notes after them."], "whole_molecule": {"held_by": "10 bonds between its C and the face's Ru, 3 bonds between its Ru and the face's Ru and 1 bond between its O and the face's Ru", "shortest_distances_Å": {"its C to the face's Ru": 2.0, "its Ru to the face's Ru": 2.66, "its O to the face's Ru": 2.19}, "its_most_stretched_bond": "Ru–C, by 61%", "bader_charge_of_the_bound_molecule_e": -1.39, "binding_energy_eV": {"r²SCAN+rVV10": -4.17, "rev-vdW-DF2": -3.54, "optB88-vdW": -3.2, "spread": "0.97 eV (23%)"}, "vibrations": "calculated", "desorption": {"log10_prefactor_per_second_at_250_C": 18.9, "log10_rate_constant_per_second": {"r²SCAN+rVV10": [-32.3, -22.5, -15.8], "rev-vdW-DF2": [-24.7, -16.3, -10.7], "optB88-vdW": [-20.7, -13.1, -8.0], "spread": [11.6, 9.4, 7.8]}}}, "fastest_reaction_by_r²SCAN+rVV10_at_250_C": {"equation": "Ru(tmm)(CO)₃ → C₇H₅O₃Ru* + H*, by C–H scission", "doubts": ["Its top is the highest structure on the lowest way through all that DFT's search calculated, and may be no true saddle.", "Some of these results are doubtful; see the notes after them."], "sort": "scission of one of its C–H bonds", "lengths_at_its_top_Å": {"C–H, parting": 1.57}, "bader_charge_of_the_gas's_atoms_at_its_end_e": -1.74, "barrier_eV": {"r²SCAN+rVV10": 0.26, "rev-vdW-DF2": 0.26, "optB88-vdW": 0.31, "spread": "0.05 eV (19%)"}, "top_eV": {"r²SCAN+rVV10": -3.91, "rev-vdW-DF2": -3.27, "optB88-vdW": -2.89, "spread": "1.02 eV (26%)"}, "reaction_energy_eV": {"r²SCAN+rVV10": -4.55, "rev-vdW-DF2": -3.88, "optB88-vdW": -3.49, "spread": "1.06 eV (23%)"}, "vibrations": "calculated", "log10_prefactor_per_second_at_250_C": 13.1, "notes_on_the_results": {"doubts": ["An approximate top stands in for its transition state, so its rate is rough."]}}, "log10_rate_of_the_fastest_reaction_per_site_per_second": {"r²SCAN+rVV10": [4.2, 4.2, 4.1], "rev-vdW-DF2": [4.2, 4.2, 4.1], "optB88-vdW": [4.2, 4.2, 4.1], "spread": [0.0, 0.0, 0.0]}, "other_reactions": [{"equation": "Ru(tmm)(CO)₃ → Ru(tmm)(CO)₂* + CO*", "doubts": ["Some of these results are doubtful; see the notes after them."], "r²SCAN+rVV10": {"reaction_energy_eV": -4.26}, "notes_on_the_results": {"doubts": ["At 250 °C its product mostly falls back.", "Its top has no imaginary vibration among the atoms that were moved, so it's very flat, or needs more of the face to move.", "Its reaction energy is that of a lower form of the product, to which no way was calculated."]}}], "notes_on_the_results": {"doubts": ["The bound molecule has a bond far longer than in the gas (Ru–C, by 61%), so it's only loosely called whole. Its binding, and the barriers that count from it, are those of a molecule that has already opened or partly come apart."]}}, "SiO₂": {"cell": "1.45 nm², 101 atoms before the gas, 1×1 k-points and 540 eV", "whole_molecule": {"held_by": "1 hydrogen bond between its O and the face's H", "shortest_distances_Å": {"its O to the face's H": 2.04}, "bader_charge_of_the_bound_molecule_e": 0.04, "binding_energy_eV": {"r²SCAN+rVV10": -0.86, "rev-vdW-DF2": -0.73, "optB88-vdW": -1.06, "HSE06-D3(BJ)": -0.93, "ωB97M-V": -0.89, "spread": "0.33 eV (38%)"}, "vibrations": "calculated", "desorption": {"log10_prefactor_per_second_at_250_C": 17.6, "log10_rate_constant_per_second": {"r²SCAN+rVV10": [8.8, 10.5, 11.6], "rev-vdW-DF2": [10.3, 11.7, 12.7], "optB88-vdW": [6.3, 8.5, 9.9], "HSE06-D3(BJ)": [7.9, 9.8, 11.0], "ωB97M-V": [8.4, 10.2, 11.4], "spread": [4.0, 3.2, 2.8]}}}, "fastest_reaction_by_r²SCAN+rVV10_at_250_C": {"equation": "O–H* + Ru(tmm)(CO)₃ → O–Ru(CO)₃(tmm·H)*", "doubts": ["Some of these results are doubtful; see the notes after them."], "sort": "addition of the face's O–H to its tmm ligand and its Ru", "lengths_at_its_top_Å": {"O–H, parting": 1.51, "H–C, forming": 1.3, "Ru–O, forming": 3.41}, "bader_charge_of_the_gas's_atoms_at_its_end_e": 0.73, "barrier_eV": {"r²SCAN+rVV10": 1.03, "rev-vdW-DF2": 0.96, "optB88-vdW": 0.96, "HSE06-D3(BJ)": 1.05, "ωB97M-V": 1.02, "spread": "0.09 eV (9%)"}, "top_eV": {"r²SCAN+rVV10": 0.17, "rev-vdW-DF2": 0.24, "optB88-vdW": -0.1, "HSE06-D3(BJ)": 0.12, "ωB97M-V": 0.13, "spread": "0.34 eV (200%)"}, "reaction_energy_eV": {"r²SCAN+rVV10": -1.23, "rev-vdW-DF2": -1.05, "optB88-vdW": -1.39, "HSE06-D3(BJ)": -1.19, "ωB97M-V": -1.33, "spread": "0.34 eV (28%)"}, "vibrations": "calculated", "log10_prefactor_per_second_at_250_C": 12.0, "notes_on_the_results": {"doubts": ["By r²SCAN+rVV10 at 250 °C its product mostly falls back, so its rate rests on the assumed further step, and would be higher if that is quicker.", "Its reaction energy is that of a lower form of the product, to which no way was calculated."]}}, "log10_rate_of_the_fastest_reaction_per_site_per_second": {"r²SCAN+rVV10": [-3.4, -3.8, -5.5], "rev-vdW-DF2": [-4.3, -5.5, -6.9], "optB88-vdW": [-0.3, -2.2, -4.2], "HSE06-D3(BJ)": [-2.8, -4.1, -5.8], "ωB97M-V": [-3.0, -3.0, -4.6], "spread": [4.0, 3.3, 2.7]}, "other_reactions": [{"equation": "Ru(tmm)(CO)₃ → Ru(tmm)(CO)₂* + CO", "doubts": ["Some of these results are doubtful; see the notes after them."], "r²SCAN+rVV10": {"reaction_energy_with_the_by_product_in_the_gas_eV": 0.93}, "notes_on_the_results": {"doubts": ["Its saddle is very loose, or another motion's."]}}]}}, "inhibitor_on_the_clean_surfaces": {"Ru(0001)": {"cell": "1.57 nm², 100 atoms before the gas, 3×3 k-points and 540 eV", "whole_molecule": {"held_by": "3 bonds between its C and the face's Ru and 2 bonds between its O and the face's Ru", "shortest_distances_Å": {"its C to the face's Ru": 2.15, "its O to the face's Ru": 2.03}, "its_most_stretched_bond": "C–O, by 11%", "bader_charge_of_the_bound_molecule_e": -0.77, "binding_energy_eV": {"r²SCAN+rVV10": -2.46, "rev-vdW-DF2": -1.9, "optB88-vdW": -1.85, "spread": "0.61 eV (25%)"}, "vibrations": "calculated", "desorption": {"log10_prefactor_per_second_at_250_C": 20.3, "log10_rate_constant_per_second": {"r²SCAN+rVV10": [-10.0, -4.2, -0.3], "rev-vdW-DF2": [-3.3, 1.2, 4.3], "optB88-vdW": [-2.8, 1.7, 4.7], "spread": [7.2, 5.9, 5.0]}}}, "fastest_reaction_by_r²SCAN+rVV10_at_250_C": {"equation": "Hthd → C₁₁H₁₉O₂* + H*, by C–H scission", "doubts": ["Some of these results are doubtful; see the notes after them."], "sort": "scission of one of its C–H bonds", "lengths_at_its_top_Å": {"C–H, parting": 1.57}, "bader_charge_of_the_gas's_atoms_at_its_end_e": -1.23, "barrier_eV": {"r²SCAN+rVV10": 0.51, "rev-vdW-DF2": 0.46, "optB88-vdW": 0.55, "spread": "0.09 eV (18%)"}, "top_eV": {"r²SCAN+rVV10": -1.95, "rev-vdW-DF2": -1.43, "optB88-vdW": -1.3, "spread": "0.65 eV (33%)"}, "reaction_energy_eV": {"r²SCAN+rVV10": -2.59, "rev-vdW-DF2": -2.04, "optB88-vdW": -1.93, "spread": "0.66 eV (25%)"}, "vibrations": "calculated", "log10_prefactor_per_second_at_250_C": 13.1, "notes_on_the_results": {"doubts": ["By r²SCAN+rVV10 at 250 °C its H could return within a second, so its rate holds only if that H is carried off.", "Its reaction energy is that of a lower form of the product, to which no way was calculated."]}}, "log10_rate_of_the_fastest_reaction_per_site_per_second": {"r²SCAN+rVV10": [5.3, 5.2, 5.2], "rev-vdW-DF2": [5.3, 5.2, 5.2], "optB88-vdW": [5.3, 5.2, 5.2], "spread": [0.0, 0.0, 0.0]}, "other_reactions": [{"equation": "Hthd → thd* + H*, by O–H scission", "doubts": ["Some of these results are doubtful; see the notes after them."], "r²SCAN+rVV10": {"reaction_energy_eV": -3.04}, "notes_on_the_results": {"doubts": ["Its reaction energy is that of a lower form of the product, to which no way was calculated."]}}]}, "SiO₂": {"cell": "1.45 nm², 101 atoms before the gas, 1×1 k-points and 540 eV", "whole_molecule": {"held_by": "1 hydrogen bond between its O and the face's H", "shortest_distances_Å": {"its O to the face's H": 1.71}, "bader_charge_of_the_bound_molecule_e": 0.04, "binding_energy_eV": {"r²SCAN+rVV10": -1.26, "rev-vdW-DF2": -1.15, "optB88-vdW": -1.53, "HSE06-D3(BJ)": -1.34, "ωB97M-V": -1.33, "spread": "0.38 eV (30%)"}, "vibrations": "calculated", "desorption": {"log10_prefactor_per_second_at_250_C": 18.5, "log10_rate_constant_per_second": {"r²SCAN+rVV10": [4.9, 7.5, 9.3], "rev-vdW-DF2": [6.2, 8.6, 10.2], "optB88-vdW": [1.7, 5.0, 7.1], "HSE06-D3(BJ)": [3.9, 6.7, 8.6], "ωB97M-V": [4.2, 6.9, 8.8], "spread": [4.5, 3.6, 3.1]}}}, "fastest_reaction_by_r²SCAN+rVV10_at_250_C": {"equation": "OH* + Hthd → thd* + H₂O", "sort": "condensation of its O–H with the face's O–H group", "lengths_at_its_top_Å": {"O–H, parting": 1.55, "Si–O, parting": 2.01, "H–O, forming": 1.0, "Si–O, forming": 1.68}, "barrier_eV": {"r²SCAN+rVV10": 1.2, "rev-vdW-DF2": 1.21, "optB88-vdW": 1.22, "HSE06-D3(BJ)": 1.32, "ωB97M-V": 1.28, "spread": "0.12 eV (10%)"}, "top_eV": {"r²SCAN+rVV10": -0.06, "rev-vdW-DF2": 0.06, "optB88-vdW": -0.31, "HSE06-D3(BJ)": -0.03, "ωB97M-V": -0.05, "spread": "0.37 eV"}, "reaction_energy_with_the_by_product_in_the_gas_eV": {"r²SCAN+rVV10": -0.17, "rev-vdW-DF2": -0.11, "optB88-vdW": -0.48, "HSE06-D3(BJ)": -0.32, "ωB97M-V": -0.36, "spread": "0.37 eV (218%)"}, "the_same_with_the_product_settled_to_a_lower_form_which_the_rates_do_not_use_eV": {"r²SCAN+rVV10": -0.32, "rev-vdW-DF2": -0.19, "optB88-vdW": -0.5, "HSE06-D3(BJ)": -0.35, "ωB97M-V": -0.47, "spread": "0.31 eV (97%)"}, "desorption_barrier_of_the_by_product_eV": {"r²SCAN+rVV10": 0.44, "rev-vdW-DF2": 0.34, "optB88-vdW": 0.41, "HSE06-D3(BJ)": 0.35, "ωB97M-V": 0.4, "spread": "0.10 eV (23%)"}, "vibrations": "calculated", "log10_prefactor_per_second_at_250_C": 12.0}, "log10_rate_of_the_fastest_reaction_per_site_per_second": {"r²SCAN+rVV10": [-2.2, -1.6, -1.6], "rev-vdW-DF2": [-3.1, -2.8, -2.5], "optB88-vdW": [-2.2, 0.3, 0.4], "HSE06-D3(BJ)": [-3.4, -2.0, -1.9], "ωB97M-V": [-2.9, -1.8, -1.7], "spread": [1.2, 3.1, 2.9]}, "other_reactions": [{"equation": "Hthd → thd* + H*, by O–H scission, opening one of the face's Si–O bonds", "doubts": ["Some of these results are doubtful; see the notes after them."], "r²SCAN+rVV10": {"reaction_energy_eV": -0.61}, "notes_on_the_results": {"doubts": ["At 250 °C its product mostly falls back.", "Its reaction energy is that of a lower form of the product, to which no way was calculated."]}}]}}, "inhibitor_layers": {"Ru(0001)": {"form": "a layer of C₁₁H₁₉O₂ from Hthd, held by C–Ru and O–Ru bonds (Hthd → C₁₁H₁₉O₂* + ½ H₂)", "molecules_in_the_cell": 3, "molecules_per_nm2": 1.9, "height_Å": 5.8, "bonds_to_the_face": {"O–Ru": {"for_each_molecule": 2.0, "mean_Å": 2.11}, "C–Ru": {"for_each_molecule": 2.0, "mean_Å": 2.19}}, "share_of_the_face_hidden_from_above": 0.95, "widest_opening_from_above_Å": 2.0, "widest_opening_with_one_missing_Å": 4.9, "energy_of_adding_the_first_eV": {"r²SCAN+rVV10": -2.43, "rev-vdW-DF2": -1.93, "optB88-vdW": -1.91, "spread": "0.52 eV (21%)"}, "loss_by_H₂": {"equation": "C₁₁H₁₉O₂* + H₂ → Hthd + H*", "doubts": ["Some of these results are doubtful; see the notes after them."], "top_eV": {"r²SCAN+rVV10": -0.11, "rev-vdW-DF2": 0.04, "optB88-vdW": 0.29, "spread": "0.40 eV (364%)"}, "note": "In r²SCAN+rVV10 its top is crossed far faster than this, and the rate is set by the escape of what leaves.", "reaction_energy_with_the_by_product_adsorbed_eV": {"r²SCAN+rVV10": -0.93, "rev-vdW-DF2": -0.74, "optB88-vdW": -0.55, "spread": "0.38 eV (41%)"}, "reaction_energy_with_the_by_product_in_the_gas_eV": {"r²SCAN+rVV10": 0.88, "rev-vdW-DF2": 0.47, "optB88-vdW": 0.84, "spread": "0.41 eV (47%)"}, "the_same_with_the_product_settled_to_a_lower_form_which_the_rates_do_not_use_eV": {"r²SCAN+rVV10": 0.68, "rev-vdW-DF2": 0.28, "optB88-vdW": 0.65, "spread": "0.40 eV (59%)"}, "vibrations": "calculated", "notes_on_the_results": {"doubts": ["The layer is crowded, in that its weakest molecule gains 1.6 eV less than a lone one in r²SCAN+rVV10. Any one molecule's loss can relieve that, so a fast loss may only thin the layer."]}}}, "SiO₂": {"form": "a layer of C₁₁H₁₉O₂ from Hthd, held by O–Si bonds, in place of some of the face's OH (Hthd + OH* → C₁₁H₁₉O₂* + H₂O)", "doubts": ["Some of these results are doubtful; see the notes after them."], "molecules_in_the_cell": 2, "molecules_per_nm2": 1.4, "height_Å": 4.9, "bonds_to_the_face": {"O–Si": {"for_each_molecule": 1.5, "mean_Å": 1.77}}, "hydrogen_bonds": {"the face's O–H to its O": {"for_each_molecule": 0.5, "mean_Å": 1.92}}, "share_of_the_face_hidden_from_above": 0.73, "widest_opening_from_above_Å": 3.4, "widest_opening_with_one_missing_Å": 6.9, "face's_protons_left_in_the_cell": {"O–H": 4}, "energy_of_adding_the_first_eV": {"r²SCAN+rVV10": -0.32, "rev-vdW-DF2": -0.19, "optB88-vdW": -0.5, "HSE06-D3(BJ)": -0.35, "ωB97M-V": -0.46, "spread": "0.31 eV (97%)"}, "loss_by_heat": {"equation": "C₁₁H₁₉O₂* + H* → Hthd", "doubts": ["Some of these results are doubtful; see the notes after them."], "top_eV": {"r²SCAN+rVV10": 2.49, "rev-vdW-DF2": 2.2, "optB88-vdW": 2.26, "HSE06-D3(BJ)": 2.56, "ωB97M-V": 2.46, "spread": "0.36 eV (14%)"}, "note": "In r²SCAN+rVV10 its top is crossed far faster than this, and the rate is set by the escape of what leaves.", "reaction_energy_with_the_by_product_adsorbed_eV": {"r²SCAN+rVV10": 2.35, "rev-vdW-DF2": 2.04, "optB88-vdW": 2.09, "HSE06-D3(BJ)": 2.39, "ωB97M-V": 2.34, "spread": "0.35 eV (15%)"}, "reaction_energy_with_the_by_product_in_the_gas_eV": {"r²SCAN+rVV10": 3.46, "rev-vdW-DF2": 3.07, "optB88-vdW": 3.61, "HSE06-D3(BJ)": 3.58, "ωB97M-V": 3.58, "spread": "0.54 eV (16%)"}, "vibrations": "calculated", "log10_rate_per_molecule_per_second": {"r²SCAN+rVV10": [-21.0, -13.5, -8.4], "rev-vdW-DF2": [-16.4, -9.7, -5.3], "optB88-vdW": [-22.9, -14.9, -9.6], "HSE06-D3(BJ)": [-22.5, -14.6, -9.4], "ωB97M-V": [-22.5, -14.6, -9.4], "spread": [6.5, 5.2, 4.3]}, "notes_on_the_results": {"doubts": ["The layer is crowded, in that its weakest molecule gains up to 0.5 eV less than a lone one in r²SCAN+rVV10. Any one molecule's loss can relieve that, so a fast loss may only thin the layer."]}}, "loss_by_H₂": {"equation": "C₁₁H₁₉O₂* + H₂ → Hthd + H*", "doubts": ["Some of these results are doubtful; see the notes after them."], "top_eV": {"r²SCAN+rVV10": 1.88, "rev-vdW-DF2": 1.82, "optB88-vdW": 1.87, "HSE06-D3(BJ)": 1.86, "ωB97M-V": 2.05, "spread": "0.23 eV (12%)"}, "reaction_energy_with_the_by_product_in_the_gas_eV": {"r²SCAN+rVV10": 1.49, "rev-vdW-DF2": 1.33, "optB88-vdW": 1.79, "HSE06-D3(BJ)": 1.47, "ωB97M-V": 1.62, "spread": "0.46 eV (31%)"}, "vibrations": "calculated", "notes_on_the_results": {"doubts": ["The layer is crowded, in that its weakest molecule gains up to 0.5 eV less than a lone one in r²SCAN+rVV10. Any one molecule's loss can relieve that, so a fast loss may only thin the layer."]}}, "notes_on_the_results": {"doubts": ["At 200 °C, with the inhibitor at 100 Pa and what it gives off at 0.1 Pa, this layer's free energy is up to 0.2 eV a cell above that of a layer of 1 molecule, by r²SCAN+rVV10 and a lone molecule's thermal terms. So it would fill only with more of the inhibitor, or less of that gas."]}}}, "precursor_on_a_full_layer": {"Ru(0001)": {"cell": "1.57 nm², with 196 atoms in the slab and its layer, 2×2 k-points and a cutoff of 540 eV", "not_searched": ["The products of scission of its Ru–CO bond didn't keep their bonds as DFT relaxed them."], "whole_molecule": {"held_by": "no bond or hydrogen bond, going by distances", "shortest_distances_Å": {"its H to an inhibitor's C": 2.67}, "height_of_its_Ru_above_the_undisturbed_layer's_highest_heavy_atom_Å": 2.3, "bader_charge_of_the_bound_molecule_e": -0.01, "binding_energy_eV": {"r²SCAN+rVV10": -0.6, "rev-vdW-DF2": -0.46, "optB88-vdW": -0.73, "spread": "0.27 eV (45%)"}, "vibrations": "estimated", "desorption": {"log10_prefactor_per_second_at_250_C": 17.6, "log10_rate_constant_per_second": {"r²SCAN+rVV10": [11.8, 12.9, "at once"], "rev-vdW-DF2": ["at once", "at once", "at once"], "optB88-vdW": [10.1, 11.6, 12.5]}}}, "fastest_reaction_by_r²SCAN+rVV10_at_250_C": {"equation": "[C₁₁H₁₉O₂]* + Ru(tmm)(CO)₃ → [C₁₁H₁₉O₂]Ru(tmm)(CO)₂* + CO, where the inhibitor's group is in square brackets", "doubts": ["Some of these results are doubtful; see the notes after them."], "sort": "an attack at a lone pair of the inhibitor's O", "lengths_at_its_top_Å": {"Ru–C, parting": 2.77, "Ru–O, forming": 2.77}, "barrier_eV": {"r²SCAN+rVV10": 2.26, "rev-vdW-DF2": 2.04, "optB88-vdW": 1.95, "spread": "0.31 eV (14%)"}, "top_eV": {"r²SCAN+rVV10": 1.66, "rev-vdW-DF2": 1.58, "optB88-vdW": 1.22, "spread": "0.44 eV (27%)"}, "reaction_energy_with_the_by_product_in_the_gas_eV": {"r²SCAN+rVV10": 1.79, "rev-vdW-DF2": 1.69, "optB88-vdW": 1.25, "spread": "0.54 eV (30%)"}, "desorption_barrier_of_the_by_product_eV": {"r²SCAN+rVV10": 0.23, "rev-vdW-DF2": 0.2, "optB88-vdW": 0.27, "spread": "0.07 eV (30%)"}, "vibrations": "estimated", "log10_prefactor_per_second_at_250_C": 13.0, "notes_on_the_results": {"doubts": ["Its saddle wasn't followed down to the reactants and the products."]}}, "log10_rate_of_the_fastest_reaction_per_site_per_second": {"r²SCAN+rVV10": [-20.1, -16.4, -13.8], "rev-vdW-DF2": [-19.1, -15.6, -13.2], "optB88-vdW": [-14.8, -12.1, -10.2], "spread": [5.3, 4.3, 3.6]}}, "SiO₂": {"note": "These take the layer as given, though r²SCAN+rVV10 doesn't show it to stay at 150 °C.", "cell": "1.45 nm², with 161 atoms in the slab and its layer, 1×1 k-points and a cutoff of 540 eV", "whole_molecule": {"held_by": "no bond or hydrogen bond, going by distances", "shortest_distances_Å": {"its Ru to an inhibitor's H": 3.2}, "height_of_its_Ru_above_the_undisturbed_layer's_highest_heavy_atom_Å": 0.3, "bader_charge_of_the_bound_molecule_e": 0.0, "binding_energy_eV": {"r²SCAN+rVV10": -0.55, "rev-vdW-DF2": -0.5, "optB88-vdW": -0.75, "HSE06-D3(BJ)": -0.56, "ωB97M-V": -0.59, "spread": "0.25 eV (45%)"}, "vibrations": "estimated", "desorption": {"log10_rate_constant_per_second": {"r²SCAN+rVV10": [12.3, "at once", "at once"], "rev-vdW-DF2": ["at once", "at once", "at once"], "optB88-vdW": [9.9, 11.4, 12.4], "HSE06-D3(BJ)": [12.2, "at once", "at once"], "ωB97M-V": [11.8, 12.9, "at once"]}}}, "log10_rate_of_the_fastest_reaction_per_site_per_second": {"r²SCAN+rVV10": [-22.1, -18.1, -15.3], "rev-vdW-DF2": [-24.5, -20.0, -16.9], "optB88-vdW": [-18.9, -15.5, -13.2], "HSE06-D3(BJ)": [-22.6, -18.5, -15.7], "ωB97M-V": [-17.2, -14.1, -12.0], "spread": [7.3, 5.9, 4.9]}, "other_reactions": [{"equation": "O–H* + Ru(tmm)(CO)₃ → O–Ru(CO)₃(tmm·H)*", "doubts": ["Some of these results are doubtful; see the notes after them."], "notes_on_the_results": {"doubts": ["At 250 °C its product mostly falls back.", "Its saddle wasn't followed down to the reactants and the products.", "The search met a form of the layer that lies 0.32 eV below the one that it was given, and its energies count from that."]}}, {"equation": "[C₁₁H₁₉O₂]* + Ru(tmm)(CO)₃ → [C₁₁H₁₉O₂]Ru(tmm)(CO)₂* + CO, where the inhibitor's group is in square brackets", "doubts": ["Its by-product was started where a simple model of dispersion holds it well, so it may bind more strongly elsewhere on the surface.", "Some of these results are doubtful; see the notes after them."], "r²SCAN+rVV10": {"reaction_energy_with_the_by_product_in_the_gas_eV": 1.43}, "notes_on_the_results": {"doubts": ["Its saddle wasn't followed down to the reactants and the products.", "The search met a form of the layer that lies 0.32 eV below the one that it was given, and its energies count from that."]}}], "notes_on_the_results": {"doubts": ["The search met a form of the layer that lies 0.32 eV below the one that it was given, and its energies count from that."]}}}, "precursor_on_a_layer_with_one_molecule_missing": {"Ru(0001)": {"cell": "1.57 nm², with 164 atoms in the slab and its layer, 2×2 k-points and a cutoff of 540 eV", "not_searched": ["No further reaction was searched, since in the learned potential the precursor reacts freely with the face itself."], "whole_molecule": {"held_by": "bonding of its C to the face's Ru", "shortest_distances_Å": {"its C to the face's Ru": 2.4}, "height_of_its_Ru_above_the_undisturbed_layer's_highest_heavy_atom_Å": -0.7, "bader_charge_of_the_bound_molecule_e": -0.2, "binding_energy_eV": {"r²SCAN+rVV10": -1.24, "rev-vdW-DF2": -0.98, "optB88-vdW": -1.19, "spread": "0.26 eV (21%)"}, "vibrations": "estimated", "desorption": {"log10_prefactor_per_second_at_250_C": 18.0, "log10_rate_constant_per_second": {"r²SCAN+rVV10": [3.4, 6.2, 8.1], "rev-vdW-DF2": [6.5, 8.7, 10.2], "optB88-vdW": [4.0, 6.7, 8.5], "spread": [3.1, 2.5, 2.1]}}}, "fastest_reaction_by_r²SCAN+rVV10_at_250_C": {"equation": "Ru(tmm)(CO)₃ → Ru(tmm)(CO)₂* + CO*", "doubts": ["Some of these results are doubtful; see the notes after them."], "sort": "scission of its Ru–CO bond", "lengths_at_its_top_Å": {"Ru–C, parting": 2.39}, "barrier_eV": "Its top lies below the bound state that is given.", "reaction_energy_eV": {"r²SCAN+rVV10": -4.27, "rev-vdW-DF2": -3.67, "optB88-vdW": -3.67, "spread": "0.60 eV (14%)"}, "vibrations": "estimated", "notes_on_the_results": {"doubts": ["The search moved inhibitors by up to 1.6 Å across the face, and the energies include that. No barrier to those moves was calculated, so the layer may block more than this shows."]}}, "log10_rate_of_the_fastest_reaction_per_site_per_second": {"r²SCAN+rVV10": [4.2, 4.2, 4.1], "rev-vdW-DF2": [4.2, 4.2, 4.1], "optB88-vdW": [4.2, 4.2, 4.1], "spread": [0.0, 0.0, 0.0]}, "other_reactions": [{"equation": "Ru(tmm)(CO)₃ → its products* (Ru–C parted)", "doubts": ["Some of these results are doubtful; see the notes after them."], "r²SCAN+rVV10": {"reaction_energy_eV": -4.56}, "notes_on_the_results": {"doubts": ["No barrier was found.", "That nothing hinders its way from the gas is the learned potential's finding alone.", "The search moved inhibitors by up to 2.1 Å across the face, and the energies include that. No barrier to those moves was calculated, so the layer may block more than this shows."]}}]}, "SiO₂": {"note": "These take the layer as given, though r²SCAN+rVV10 doesn't show it to stay at 150 °C.", "cell": "1.45 nm², with 131 atoms in the slab and its layer, 1×1 k-points and a cutoff of 540 eV", "whole_molecule": {"held_by": "no bond or hydrogen bond, going by distances", "shortest_distances_Å": {"its H to the face's Si": 2.97}, "height_of_its_Ru_above_the_undisturbed_layer's_highest_heavy_atom_Å": -1.5, "bader_charge_of_the_bound_molecule_e": 0.0, "binding_energy_eV": {"r²SCAN+rVV10": -0.82, "rev-vdW-DF2": -0.69, "optB88-vdW": -1.03, "HSE06-D3(BJ)": -0.84, "ωB97M-V": -0.88, "spread": "0.34 eV (41%)"}, "vibrations": "estimated", "desorption": {"log10_prefactor_per_second_at_250_C": 17.6, "log10_rate_constant_per_second": {"r²SCAN+rVV10": [9.2, 10.8, 11.9], "rev-vdW-DF2": [10.6, 12.0, 12.8], "optB88-vdW": [6.6, 8.7, 10.1], "HSE06-D3(BJ)": [8.8, 10.5, 11.6], "ωB97M-V": [8.4, 10.2, 11.3], "spread": [4.0, 3.3, 2.7]}}}, "fastest_reaction_by_r²SCAN+rVV10_at_250_C": {"equation": "O–H* + Ru(tmm)(CO)₃ → O–Ru(CO)₃(tmm·H)*", "doubts": ["Some of these results are doubtful; see the notes after them."], "sort": "addition of the face's O–H to its tmm ligand and its Ru", "lengths_at_its_top_Å": {"O–H, parting": 1.54, "H–C, forming": 1.24, "Ru–O, forming": 3.12}, "barrier_eV": {"r²SCAN+rVV10": 1.11, "rev-vdW-DF2": 1.05, "optB88-vdW": 1.05, "HSE06-D3(BJ)": 1.14, "ωB97M-V": 1.15, "spread": "0.10 eV (9%)"}, "reaction_energy_eV": {"rev-vdW-DF2": -0.79, "optB88-vdW": -1.16, "HSE06-D3(BJ)": -0.87, "ωB97M-V": -1.01}, "vibrations": "calculated and estimated", "log10_prefactor_per_second_at_250_C": 12.1, "notes_on_the_results": {"doubts": ["By r²SCAN+rVV10 at 250 °C its product mostly falls back, so its rate rests on the assumed further step, and would be higher if that is quicker."]}}, "log10_rate_of_the_fastest_reaction_per_site_per_second": {"r²SCAN+rVV10": [-4.9, -5.6, -6.9], "rev-vdW-DF2": [-5.8, -7.0, -8.1], "optB88-vdW": [-1.6, -3.5, -5.1], "HSE06-D3(BJ)": [-5.0, -6.2, -7.4], "ωB97M-V": [-4.5, -4.9, -6.3], "spread": [4.2, 3.5, 3.0]}}}, "comparison": {"about": "These are calculated steps on ideal slabs, and no forecast of whether or where a film grows, even where the methods agree. A rule that we built on such steps called 22 of 50 published cases of selective deposition rightly (44%), where always saying “no selectivity” gets 25. What follows comes from the same states as the rates above. The precursor's uptake is how often an empty site gains it for at least a second. Where the bound molecule stays that long, every collision is assumed to count, less any that a calculated saddle before that state turns back. Otherwise it's the collisions times the chance of its likeliest reaction that leaves its central atom there. It has a range where a product can fall back or carry that atom off, or where the whole molecule, if it ignored its neighbours, would fill most sites but leaves within a second, as the further step that uses that state up takes a second or no time. Where r²SCAN+rVV10 has a by-product leave within that second, its calculated exit is the further step, and gives no range. By our own criterion the inhibitor stays where a lone molecule takes the layer's form within 100 s at 100 Pa, and then can't return to the gas within a second. A form that loses an H to a metal, or an acidic one to a bare metallic nitride's N or a metal's adsorbed O (whose hop to the metal is assumed), stays instead unless it's over 0.2 eV uphill in free energy, with that H adsorbed or gone as H₂ at 0.1 Pa, and always where we lack the H's energy. The layer is then taken to be complete, unless heat removes one of its molecules, or takes one over the top of a scission on a metal (other than a β hydrogen's), within a second, which may only thin it, and the precursor then has no rate. Nor has it where a form that wouldn't last crosses such a top, or loses one of two fragments other than H, sooner than it returns to the gas. Otherwise, where no form stays the surface is taken to be clean, though a few molecules may still break there, and where only another form does, whose layer wasn't calculated, the precursor has no rate. A layer is full by our own cut-off on what a further molecule gains, and a missing molecule's site is as it was before the inhibitor came. Further bonds, cross-links and reactions of a molecule's leftover ligands are left out, and only a few sorts of loss were searched. A form that has given off a by-product is assumed not to return, though on a hydroxylated oxide it might, by taking a neighbouring OH's proton.", "the_inhibitor's_fate": {"Ru(0001)": {"note": "These leave out its decomposition, which has no calculated rate.", "r²SCAN+rVV10": ["stays unless it decomposes", "stays but may not fill its layer", "stays but may not fill its layer"], "rev-vdW-DF2": ["stays but may not fill its layer", "stays but may not fill its layer", "stays but may not fill its layer"], "optB88-vdW": ["stays unless it decomposes", "stays but may not fill its layer", "stays but may not fill its layer"]}, "SiO₂": {"r²SCAN+rVV10": ["reacts too slowly to stay", "stays but may not fill its layer", "stays but may not fill its layer"], "rev-vdW-DF2": ["reacts too slowly to stay", "reacts too slowly to stay", "reacts too slowly to stay"], "optB88-vdW": ["reacts too slowly to stay", "stays", "stays"], "HSE06-D3(BJ)": ["reacts too slowly to stay", "stays", "stays but may not fill its layer"], "ωB97M-V": ["reacts too slowly to stay", "stays", "stays"]}}, "log10_of_the_precursor's_uptake_on_Ru(0001)_over_that_on_SiO₂": {"without the inhibitor": {"r²SCAN+rVV10": [8.0, "7.0 to 9.6"], "rev-vdW-DF2": [8.5, "7.9 to 9.6", "7.5 to 11.0"], "optB88-vdW": [4.5, "4.7 to 6.4", "4.8 to 8.3"]}}, "at_250_C": {"without the inhibitor": "By r²SCAN+rVV10, on Ru(0001) the precursor binds by 4.2 eV and stays, and is assumed to be taken up at every collision, which is an upper limit, as any barrier on its way in is left out. On Ru(0001) its bound state already has a bond far longer than in the gas, and so is partly reacted. On SiO₂ the precursor is taken up by reacting (O–H* + Ru(tmm)(CO)₃ → O–Ru(CO)₃(tmm·H)*), at about 10^-4 s⁻¹. Its calculated uptake is at least tenfold faster on Ru(0001) by all 3 methods."}}}